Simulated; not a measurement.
{"material": "amorphous SiO₂/largely crystalline HfO₂ with an oxide layer of 50% U and 50% Zr", "family": "dipole layers between amorphous silica and largely crystalline hafnia", "design": {"dopant": "U", "codopant": "Zr", "share": 50}, "added_cations_1e14_per_cm2": {"U": 3.63, "Zr": 3.63}, "method": "Learned potentials made this structure. NEP89 quenched the two films, and PET-MAD relaxed them, and then, with every mass set to 25 u, melted the middle of the stack at 5000 K, held it at 3200 K for 4.5 ps, cooled it to 1400 K in 9 ps and then to 100 K, and relaxed it. r²SCAN at 500 eV (PAW, Γ point, dipole correction) then relaxed it for up to 12 steps, towards 0.12 eV/Å. Atoms tagged 0 stayed where the potentials put them, and those tagged 2 moved as one body. The undoped stacks' and crystalline oxides' values were calculated beforehand in the DFT code, with the same PAW files. A threshold shift is the vacuum step of a blank, which is the same stack with a layer of HfO₂, less this stack's.", "check_against_measurements": "This method missed its check: for six elements, differences between mean shifts were 0.32 V off, where 0.25 was allowed and predicting no change gives 0.44. That supports a large change's direction, and not its size. The other quantities are unchecked. No measured shift was compared for U. No measured shift was compared for Zr.", "limits": "There is no silicon channel, gate metal or fixed charge, and the layer was put at the interface by hand. The potentials have no explicit long-range electrostatics. PET-MAD's energies favour large dipoles more than r²SCAN's do, so it probably exaggerates differences between layers. The slab's free faces can set its gap. The melt's height is fixed by an assumed volume for each oxide, which the added thickness mostly repeats.", "note": "This is one small glass. Its step scatters from glass to glass by 0.6 to 1.2 V, depending on the layer, so only the mean of many is a prediction. A state's shares are as the DFT code divides it among the atoms, and another division would give other shares.", "zero_of_the_shifts": "The blank only adds HfO₂ to HfO₂, which should shift nothing, yet its vacuum step lies 0.26 ± 0.05 V from that of the stack with no layer, for an unknown cause. So the zero of these shifts is unsure by about that much, and those from the blank were mostly more negative than the measured ones. This layer's mean shift is negative from the blank and positive from the stack with no layer, so the calculation doesn't show which way it moves a threshold.", "threshold_shift_of_all_cells_V": {"mean": -0.184, "standard_error": 0.067, "cells": 123, "mean_from_the_stack_with_no_layer": 0.084}, "r2SCAN": {"vacuum_step_hafnia_less_silica_eV": -0.531, "slab_gap_eV": 1.025, "highest_filled_state_shares": {"O": 0.96, "Si": 0.0, "Hf": 0.04, "Zr": 0.0, "U": 0.0}, "lowest_empty_state_shares": {"O": 0.09, "Si": 0.0, "Hf": 0.0, "Zr": 0.0, "U": 0.91}, "threshold_shift_V": -0.839, "largest_force_left_eV_per_angstrom": 0.081, "dopants": {"U": {"effective_coordination_number": 4.36, "oxygen_bond_angstrom": 2.011, "share_of_its_oxygens_on_Si": 0.33, "share_of_its_oxygens_on_Hf": 0.57}, "Zr": {"effective_coordination_number": 5.05, "oxygen_bond_angstrom": 2.074, "share_of_its_oxygens_on_Si": 0.28, "share_of_its_oxygens_on_Hf": 0.67}}, "Si_O_Si_bridges": 41, "oxygens_on_one_Si": 14, "O_O_bonds": 0}, "structure_from_the_learned_potentials": {"cell_angstrom": [10.5, 10.5, 30.0], "elements": "O O Si O O O O Si Si O O Si O O O Si O O Si Si Si O O Si O O O Si O O Si Si O O O O O Si Si O O O Si Si O O Si O O Si O O O O O O O O O Si O Si Si O O O O Si Si O O Si Hf O O O Hf Hf O O O Hf O Hf O Hf Hf O O Hf Hf O O O O Hf O O O O Hf Hf O Hf Hf O O O O O O O O O Hf Hf Hf Hf O O O O O Hf O O Hf O O O O Hf O O O Hf Hf O O O Hf O O O Zr O O Zr O O O U O O O O Zr U O O O O O Zr O O U U O O O O", "tags": "1000101110101100011011011111001100111011010100010001010111100101000010001122121211112122222221222112121221121122111212221221111111121222112212211111111111111111111111111111", "positions_angstrom": [[1.01, 3.32, 15.849], [0.514, 7.755, 8.097], [7.578, 5.099, 6.136], [5.448, 2.96, 7.49], [2.358, 3.756, 18.266], [6.96, 9.418, 5.919], [9.193, 8.07, 11.491], [0.679, 4.086, 14.472], [2.829, 0.419, 9.664], [1.35, 4.02, 5.551], [2.364, 4.362, 11.203], [0.034, 3.964, 6.536], [1.58, 0.98, 10.517], [1.977, 7.678, 15.16], [3.249, 5.728, 5.782], [6.077, 6.374, 8.39], [7.47, 6.648, 5.562], [9.823, 6.154, 9.798], [3.11, 3.784, 12.52], [3.808, 7.034, 6.546], [6.245, 2.949, 10.708], [6.908, 4.068, 11.703], [5.039, 7.69, 5.717], [8.82, 2.402, 14.157], [0.805, 6.469, 11.87], [3.248, 2.124, 12.438], [7.446, 2.27, 9.844], [7.705, 4.774, 12.947], [6.71, 7.757, 7.823], [0.316, 5.029, 7.727], [7.876, 0.778, 9.321], [1.736, 1.858, 15.919], [4.504, 6.445, 7.92], [2.979, 3.756, 7.623], [8.064, 3.856, 14.23], [3.896, 10.477, 10.846], [8.932, 5.531, 12.244], [4.164, 3.02, 8.447], [9.768, 6.581, 11.358], [7.889, 10.192, 10.516], [4.05, 3.232, 5.299], [1.978, 6.132, 9.452], [5.555, 2.891, 5.884], [8.688, 9.574, 11.775], [9.461, 0.794, 8.73], [3.743, 1.508, 8.855], [9.966, 0.881, 7.2], [3.302, 6.919, 11.508], [0.534, 10.145, 6.888], [2.902, 4.169, 6.032], [2.411, 9.718, 8.627], [6.052, 6.176, 9.987], [6.595, 4.036, 5.372], [6.732, 5.906, 13.603], [0.008, 2.388, 6.924], [7.705, 9.449, 13.092], [5.445, 5.527, 21.192], [4.629, 2.346, 18.533], [1.576, 1.019, 14.559], [0.559, 6.25, 8.738], [9.084, 4.483, 5.97], [4.387, 0.916, 12.06], [1.488, 8.949, 7.541], [4.956, 3.539, 9.85], [8.576, 0.774, 6.39], [6.12, 1.372, 5.709], [6.996, 5.216, 7.671], [7.029, 0.372, 6.645], [2.103, 5.968, 11.044], [2.605, 8.134, 6.656], [6.599, 0.377, 8.269], [6.583, 7.89, 6.198], [4.912, 3.684, 20.432], [3.037, 0.177, 18.733], [6.589, 5.493, 24.693], [1.67, 0.245, 22.887], [7.076, 4.996, 18.244], [2.781, 8.992, 23.169], [6.102, 10.073, 18.004], [9.446, 3.744, 22.688], [7.351, 9.316, 15.812], [6.934, 8.274, 17.646], [6.777, 3.62, 19.815], [9.127, 3.794, 20.341], [4.146, 1.995, 24.657], [4.553, 0.554, 17.439], [0.194, 0.242, 24.274], [4.2, 0.246, 22.693], [9.395, 1.995, 24.648], [2.784, 1.995, 23.178], [8.03, 5.492, 23.165], [9.393, 5.498, 24.644], [6.59, 8.988, 24.693], [4.704, 5.027, 18.857], [1.337, 1.993, 24.701], [5.445, 0.239, 24.278], [4.197, 3.742, 22.694], [3.236, 2.36, 20.869], [9.156, 8.173, 17.232], [6.916, 3.74, 22.886], [1.761, 9.227, 19.49], [5.444, 7.24, 24.271], [5.869, 1.172, 15.705], [5.444, 3.741, 24.279], [8.032, 1.992, 23.171], [7.574, 6.877, 19.062], [10.386, 5.952, 19.963], [1.667, 3.743, 22.888], [8.234, 5.441, 21.144], [2.083, 9.56, 12.765], [9.444, 7.242, 22.682], [6.917, 0.241, 22.884], [2.823, 5.529, 20.911], [0.612, 3.429, 19.974], [1.538, 5.322, 19.252], [0.192, 3.743, 24.277], [2.066, 2.01, 19.365], [2.78, 5.495, 23.171], [1.336, 5.495, 24.695], [9.448, 0.247, 22.686], [4.674, 0.006, 13.382], [4.195, 7.24, 22.687], [6.589, 1.989, 24.697], [4.068, 3.832, 17.185], [8.59, 1.912, 20.932], [5.147, 7.561, 16.91], [9.403, 0.092, 20.566], [8.823, 4.24, 18.397], [0.978, 1.173, 17.193], [10.441, 8.699, 20.159], [10.33, 9.228, 15.202], [0.192, 7.242, 24.268], [8.115, 9.081, 21.036], [1.663, 7.243, 22.876], [4.147, 8.991, 24.644], [8.03, 8.992, 23.163], [3.305, 8.988, 14.198], [3.681, 9.564, 16.095], [6.914, 7.242, 22.876], [1.338, 8.99, 24.693], [8.985, 7.242, 20.527], [9.396, 8.993, 24.639], [4.145, 5.495, 24.649], [4.623, 7.452, 14.034], [1.173, 0.72, 12.514], [10.474, 5.498, 14.782], [5.438, 8.202, 19.576], [3.049, 7.512, 16.902], [0.843, 0.556, 20.109], [3.327, 2.094, 16.26], [5.679, 1.766, 11.667], [4.354, 7.005, 20.486], [2.939, 8.732, 21.023], [8.865, 1.358, 15.406], [3.719, 5.61, 16.169], [4.465, 4.663, 12.678], [5.678, 6.098, 15.499], [5.275, 6.556, 11.97], [9.115, 0.202, 18.436], [5.87, 8.217, 11.658], [5.971, 4.287, 16.572], [2.112, 4.151, 13.724], [7.314, 6.426, 16.552], [0.128, 7.108, 16.026], [7.812, 1.592, 13.183], [1.208, 8.838, 17.498], [6.856, 0.163, 14.44], [9.889, 10.143, 16.774], [9.884, 0.044, 12.224], [10.295, 2.924, 13.593], [1.201, 6.152, 17.322], [2.738, 7.268, 18.935]]}, "structure_after_r2SCAN": {"cell_angstrom": [10.5, 10.5, 30.0], "elements": "O O Si O O O O Si Si O O Si O O O Si O O Si Si Si O O Si O O O Si O O Si Si O O O O O Si Si O O O Si Si O O Si O O Si O O O O O O O O O Si O Si Si O O O O Si Si O O Si Hf O O O Hf Hf O O O Hf O Hf O Hf Hf O O Hf Hf O O O O Hf O O O O Hf Hf O Hf Hf O O O O O O O O O Hf Hf Hf Hf O O O O O Hf O O Hf O O O O Hf O O O Hf Hf O O O Hf O O O Zr O O Zr O O O U O O O O Zr U O O O O O Zr O O U U O O O O", "tags": "1000101110101100011011011111001100111011010100010001010111100101000010001122121211112122222221222112121221121122111212221221111111121222112212211111111111111111111111111111", "positions_angstrom": [[1.12, 3.146, 15.795], [0.514, 7.755, 8.097], [7.578, 5.099, 6.136], [5.448, 2.96, 7.49], [2.582, 3.556, 18.158], [6.96, 9.418, 5.919], [9.202, 7.988, 11.452], [0.757, 3.926, 14.442], [2.854, 0.403, 9.661], [1.35, 4.02, 5.551], [2.425, 4.32, 11.169], [0.034, 3.964, 6.536], [1.611, 0.966, 10.519], [2.107, 7.524, 15.065], [3.249, 5.728, 5.782], [6.077, 6.374, 8.39], [7.47, 6.648, 5.562], [9.829, 6.115, 9.781], [3.172, 3.722, 12.48], [3.808, 7.034, 6.546], [6.264, 2.916, 10.666], [6.937, 4.028, 11.659], [5.039, 7.69, 5.717], [8.897, 2.268, 14.084], [0.843, 6.419, 11.852], [3.311, 2.065, 12.414], [7.478, 2.252, 9.817], [7.789, 4.673, 12.889], [6.71, 7.757, 7.823], [0.316, 5.029, 7.727], [7.886, 0.753, 9.315], [1.898, 1.713, 15.87], [4.504, 6.445, 7.92], [2.979, 3.756, 7.623], [8.147, 3.723, 14.144], [3.931, 10.435, 10.817], [9.023, 5.412, 12.197], [4.164, 3.02, 8.447], [9.81, 6.514, 11.341], [7.912, 10.148, 10.5], [4.05, 3.232, 5.299], [1.984, 6.13, 9.444], [5.555, 2.891, 5.884], [8.723, 9.499, 11.739], [9.461, 0.794, 8.73], [3.743, 1.508, 8.855], [9.966, 0.881, 7.2], [3.343, 6.86, 11.517], [0.534, 10.145, 6.888], [2.902, 4.169, 6.032], [2.411, 9.718, 8.627], [6.077, 6.158, 9.983], [6.595, 4.036, 5.372], [6.853, 5.834, 13.542], [0.008, 2.388, 6.924], [7.75, 9.306, 13.055], [5.732, 5.322, 21.072], [4.876, 2.148, 18.412], [1.705, 0.851, 14.53], [0.559, 6.25, 8.738], [9.084, 4.483, 5.97], [4.446, 0.858, 12.033], [1.488, 8.949, 7.541], [4.97, 3.533, 9.84], [8.576, 0.774, 6.39], [6.12, 1.372, 5.709], [6.996, 5.216, 7.671], [7.029, 0.372, 6.645], [2.14, 5.922, 11.027], [2.605, 8.134, 6.656], [6.599, 0.377, 8.269], [6.583, 7.89, 6.198], [5.177, 3.462, 20.359], [3.245, -0.024, 18.651], [6.874, 5.246, 24.601], [1.956, -0.002, 22.795], [7.335, 4.761, 18.144], [3.066, 8.745, 23.077], [6.27, 9.865, 17.958], [9.732, 3.497, 22.597], [7.467, 9.173, 15.756], [7.093, 8.059, 17.636], [7.031, 3.401, 19.72], [9.362, 3.548, 20.252], [4.432, 1.748, 24.566], [4.749, 0.359, 17.378], [0.48, -0.005, 24.182], [4.486, -0.001, 22.601], [9.681, 1.748, 24.557], [3.069, 1.748, 23.086], [8.316, 5.246, 23.074], [9.679, 5.251, 24.553], [6.876, 8.741, 24.602], [4.962, 4.801, 18.758], [1.623, 1.746, 24.609], [5.731, -0.008, 24.186], [4.483, 3.495, 22.602], [3.492, 2.143, 20.754], [9.326, 8.032, 17.167], [7.202, 3.494, 22.794], [1.989, 9.027, 19.415], [5.73, 6.993, 24.18], [6.031, 1.053, 15.688], [5.73, 3.494, 24.187], [8.318, 1.745, 23.079], [7.85, 6.62, 18.954], [10.615, 5.753, 19.809], [1.953, 3.496, 22.796], [8.503, 5.196, 21.046], [2.148, 9.468, 12.686], [9.73, 6.995, 22.59], [7.202, -0.006, 22.792], [3.08, 5.309, 20.793], [0.855, 3.241, 19.89], [1.76, 5.122, 19.132], [0.478, 3.496, 24.185], [2.274, 1.818, 19.289], [3.066, 5.248, 23.08], [1.622, 5.248, 24.603], [9.734, -0.0, 22.595], [4.763, -0.065, 13.34], [4.48, 6.993, 22.596], [6.875, 1.742, 24.606], [4.301, 3.643, 17.104], [8.839, 1.675, 20.845], [5.33, 7.391, 16.832], [9.645, -0.141, 20.501], [9.068, 3.987, 18.282], [1.174, 1.012, 17.16], [10.694, 8.48, 20.096], [10.48, 9.08, 15.132], [0.478, 6.995, 24.177], [8.359, 8.842, 20.932], [1.949, 6.996, 22.785], [4.433, 8.744, 24.552], [8.316, 8.745, 23.072], [3.381, 8.889, 14.114], [3.854, 9.386, 16.003], [7.2, 6.995, 22.784], [1.624, 8.743, 24.602], [9.226, 7.008, 20.452], [9.682, 8.746, 24.547], [4.431, 5.248, 24.557], [4.738, 7.364, 13.962], [1.224, 0.63, 12.497], [10.521, 5.321, 14.742], [5.766, 7.923, 19.508], [3.229, 7.324, 16.778], [1.072, 0.346, 20.021], [3.494, 1.938, 16.162], [5.717, 1.72, 11.61], [4.582, 6.778, 20.394], [3.218, 8.494, 20.904], [8.956, 1.204, 15.313], [3.917, 5.432, 16.093], [4.529, 4.593, 12.668], [5.874, 5.939, 15.453], [5.319, 6.494, 11.964], [9.292, -0.003, 18.369], [5.842, 8.169, 11.623], [6.192, 4.117, 16.455], [2.17, 4.067, 13.682], [7.522, 6.267, 16.466], [0.271, 6.935, 15.955], [7.852, 1.458, 13.131], [1.376, 8.705, 17.402], [6.976, 0.028, 14.423], [10.108, 9.969, 16.734], [9.93, -0.057, 12.198], [10.386, 2.762, 13.539], [1.381, 5.982, 17.209], [2.953, 7.083, 18.798]]}, "run_times": ["melt and quench of 2 cells with the learned potential PET-MAD, 64 runs (172 atoms): 4,223 to 6,069 s each on 4 vCPUs (AMD EPYC).", "r²SCAN relaxation, 127 runs (172 atoms): 439 to 5,403 s each on 16 vCPUs (AMD EPYC, Intel Xeon).", "HSE06 single point, 4 runs (172 atoms): 706 to 1,193 s each on 16 vCPUs (AMD EPYC, Intel Xeon)."]}